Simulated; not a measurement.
{"guest": "As", "face": "δ-Ni₂Si(100)", "about": "As in place of Ni, from the face inwards. That bears on whether it gathers at the face of a growing film of Ni2Si, or is buried in it. The face was cut from the crystal with a = 5.02, b = 3.71, c = 7.04 Å, with Ni outermost.", "method": "Plane-wave PAW DFT in VASP 6.6.1, with its usual datasets at 450 eV. rev-vdW-DF2 made the structures, from the proposals of the learned potential PET-MAD. RPBE, BEEF-vdW and r²SCAN+rVV10 are single points on those, with all lengths scaled to each one's own lattice. The face is an ideal one, in a small cell with no other defect, and energies are electronic unless they say otherwise. The slab is Ni40Si20, 11.9 Å thick with its lowest 24 atoms held, in a cell of 0.52 nm² by 25.6 Å. Its k-mesh is 3×3 for structures and 4×5 shifted for energies, which are extrapolated from a Gaussian smearing of 0.2 eV, and have a dipole correction. The slab's runs have no spin, and each state was tested for a magnet from one start in rev-vdW-DF2. As the clean slab relaxed, an atom moved by 0.44 Å from the ideal cut. Against rev-vdW-DF2's, lengths are +1.2% in RPBE, +0.7% in BEEF-vdW, -0.9% in r²SCAN+rVV10. The guest is counted from AsH3 less 3/2 H2, in the gas, and the atom that it replaces from ferromagnetic solid Ni, which needn't be in equilibrium with this compound.", "search": "One Ni atom was replaced in each of 4 of its planes, which belong to 2 unlike sublattices. Energies are compared within each. At each site, PET-MAD relaxed 32 starts up to 1.5 Å off the site, and DFT the lowest one or two that stayed within 2.4 Å of it and left the other atoms on theirs. Any structure in which whole planes of the film had slid was set aside, even if lower, since these values are for the unfaulted film. The guest may be lower between the atoms, on top of the face, or where a neighbour has filled the site, none of which is sought here, and nor is any barrier.", "known_errors": ["Our check against measurements, mostly quoted ones, had only lone atoms in pure metals, with no halogen and only two on a lattice site. It added the interstitials' zero-point energies. For the deepest H's energy against the enthalpy of solution in the bulk, in 14 cases (H), rev-vdW-DF2 was off by a mean 0.11 eV (24% of their mean size), and by 21% in the changes between them, which met our mark. The first figure is 42% in RPBE, 52% in BEEF-vdW and 23% in r²SCAN+rVV10. For the face's state against the deepest, beside the enthalpy of segregation, in 15 cases (C, S, Si and H), rev-vdW-DF2 was off by a mean 0.29 eV (23% of their mean size), and by 56% in the changes between them, which missed our mark. The first figure is 25% in RPBE, 25% in BEEF-vdW and 30% in r²SCAN+rVV10. Those on a lattice site were off by 0.70 eV (50%) and 0.75 eV (79%), against measurements that we had marked beforehand as weak.", "In random samples, the differences between a case's states and tops moved by a mean 0.01 eV (1% of their mean size) and at most 0.10 eV, in 174 cases, with two more k-points each way in rev-vdW-DF2. Lone atoms' formation energies then moved by a mean 0.01 eV (1% of their mean size) and at most 0.14 eV, in 171 cases. The Bader charges' grid wasn't tested.", "Our DFT code, a second code with its own datasets, differed on the energies between states and tops by a mean 0.02 eV (1% of their mean size) and at most 0.14 eV, in 122 cases, and in r²SCAN+rVV10 by a mean 0.02 eV (1% of their mean size) and at most 0.15 eV, in 122 cases. It didn't repeat the formation energies.", "On lattice sites, a larger slab moved those differences in rev-vdW-DF2 by a mean 0.11 eV (13% of their mean size) and at most 0.53 eV, in 18 cases, and the formation energies by a mean 0.09 eV (5% of their mean size) and at most 0.59 eV, in 20 cases.", "Between the atoms, a larger slab moved those differences in rev-vdW-DF2 by a mean 0.08 eV (4% of their mean size) and at most 0.37 eV, in 9 cases, and the formation energies by a mean 0.05 eV (4% of their mean size) and at most 0.20 eV, in 9 cases.", "With three times the starts, on the same potential, 1 of 119 states and 1 of 15 tops were new or over 0.05 eV lower."], "sites": [{"site_under_the_outermost_atoms_Å": 0.0, "sublattice": "A", "the_guest_lies": "in the site", "formation_energy_eV": {"rev-vdW-DF2": -1.05, "RPBE": -0.58, "BEEF-vdW": -0.95, "r²SCAN+rVV10": -1.01, "range": "0.47 eV, 52% of their mean size", "signs": "agree"}, "energy_over_that_at_4.4_Å_eV": {"rev-vdW-DF2": -2.94, "RPBE": -2.87, "BEEF-vdW": -2.98, "r²SCAN+rVV10": -3.43, "range": "0.56 eV, 18% of their mean size", "signs": "agree"}, "in_rev-vdW-DF2": {"move_off_the_site_Å": 0.3, "height_over_the_clean_face's_outermost_atoms_Å": 0.28, "nearest_neighbours_Å": {"Ni": [2.56, 2.56, 2.63, 2.65], "Si": [2.58, 2.63, 2.63]}, "bader_charge_e": -0.13, "largest_move_of_a_film_atom_Å": 0.41, "it_and_its_neighbours_Å": "As 0.00 0.00 0.28; Ni -0.07 -2.05 -1.25; Ni -1.73 1.10 -1.25; Si -2.09 -1.10 -0.77; Ni 2.17 1.15 -0.65; Si 2.02 -1.10 -0.98; Si 0.23 2.30 -0.98; Ni 0.52 0.28 -2.31"}}, {"site_under_the_outermost_atoms_Å": 0.7, "sublattice": "B", "the_guest_lies": "beside or over the vacancy, rather than in it", "formation_energy_eV": {"rev-vdW-DF2": -0.67, "RPBE": -0.14, "BEEF-vdW": -0.53, "r²SCAN+rVV10": -0.6, "range": "0.53 eV, 109% of their mean size", "signs": "agree"}, "energy_over_that_at_3.8_Å_eV": {"rev-vdW-DF2": -1.66, "RPBE": -1.67, "BEEF-vdW": -1.79, "r²SCAN+rVV10": -1.8, "range": "0.14 eV, 8% of their mean size", "signs": "agree"}, "in_rev-vdW-DF2": {"move_off_the_site_Å": 1.8, "height_over_the_clean_face's_outermost_atoms_Å": 0.52, "nearest_neighbours_Å": {"Si": [2.41, 2.63], "Ni": [2.54, 2.59, 2.75]}, "bader_charge_e": -0.28, "largest_move_of_a_film_atom_Å": 0.59, "it_and_its_neighbours_Å": "As 0.00 0.00 0.52; Si -1.12 -1.26 -1.20; Ni 0.96 -2.10 -0.54; Ni 0.99 -0.01 -1.87; Si 1.30 2.02 -0.55; Ni -2.69 -0.07 -0.04"}}, {"site_under_the_outermost_atoms_Å": 3.8, "sublattice": "B", "the_guest_lies": "beside or over the vacancy, rather than in it", "formation_energy_eV": {"rev-vdW-DF2": 0.99, "RPBE": 1.53, "BEEF-vdW": 1.26, "r²SCAN+rVV10": 1.21, "range": "0.54 eV, 43% of their mean size", "signs": "agree"}, "in_rev-vdW-DF2": {"move_off_the_site_Å": 1.92, "height_over_the_clean_face's_outermost_atoms_Å": -1.87, "nearest_neighbours_Å": {"Ni": [2.29, 2.29, 2.31, 2.39, 2.39, 2.49], "Si": [2.53, 2.71, 2.71, 2.72]}, "bader_charge_e": -0.18, "largest_move_of_a_film_atom_Å": 1.25, "it_and_its_neighbours_Å": "As 0.00 0.00 -1.87; Ni 0.27 -2.21 -2.39; Ni -1.67 1.47 -2.39; Ni 2.04 1.08 -1.95; Ni 0.11 1.97 -0.53; Ni 1.69 -1.02 -0.53; Ni -2.14 -1.13 -1.29; Si -0.31 -0.17 0.64; Si 2.15 -0.99 -3.19; Si 0.40 2.33 -3.19; Si -1.83 -0.97 -3.63"}}, {"site_under_the_outermost_atoms_Å": 4.4, "sublattice": "A", "the_guest_lies": "in the site", "formation_energy_eV": {"rev-vdW-DF2": 1.89, "RPBE": 2.29, "BEEF-vdW": 2.03, "r²SCAN+rVV10": 2.42, "range": "0.53 eV, 25% of their mean size", "signs": "agree"}, "in_rev-vdW-DF2": {"move_off_the_site_Å": 0.31, "height_over_the_clean_face's_outermost_atoms_Å": -4.2, "nearest_neighbours_Å": {"Ni": [2.39, 2.52, 2.52, 2.57, 2.62, 2.62, 2.71], "Si": [2.6, 2.6, 2.66, 2.67, 2.77]}, "bader_charge_e": -0.13, "largest_move_of_a_film_atom_Å": 0.4, "it_and_its_neighbours_Å": "As 0.00 0.00 -4.20; Ni -2.06 -1.09 -3.68; Ni 0.15 2.13 -2.87; Ni 1.85 -1.08 -2.87; Ni -0.44 -0.23 -1.67; Si -0.13 2.10 -5.72; Si 1.66 -1.30 -5.72; Ni -2.14 0.99 -5.33; Ni -0.39 -2.33 -5.33; Si -2.00 1.13 -2.85; Si -0.20 -2.29 -2.85; Ni -0.39 -0.21 -6.87; Si 2.30 1.21 -3.27"}}], "doubts": ["Some of these results are doubtful; see the notes after them."], "notes_on_the_results": {"doubts": ["The clean slab may be a magnet, as its test with spin gave no usable energy.", "The state at 0.0 Å isn't the lowest that was found. A structure with the guest over 2.4 Å from the site lies 0.08 eV lower, in rev-vdW-DF2 on the structures' mesh, and such structures weren't sought for themselves.", "The state at 3.8 Å has one of the film's atoms 1.2 Å off its site, so its energy includes that rearrangement."]}, "run_times": ["rev-vdW-DF2 single points on a crystal at several volumes in VASP, 2 runs (1 to 12 atoms): 356 to 1,033 s each on 16 vCPUs (AMD EPYC).", "RPBE single points on a crystal at several volumes in VASP, 2 runs (1 to 12 atoms): 41 to 621 s each on 16 vCPUs (AMD EPYC).", "BEEF-vdW single points on a crystal at several volumes in VASP, 2 runs (1 to 12 atoms): 380 to 1,097 s each on 16 vCPUs (AMD EPYC).", "r²SCAN+rVV10 single points on a crystal at several volumes in VASP, 2 runs (1 to 12 atoms): 106 to 1,146 s each on 16 vCPUs (AMD EPYC).", "a search with the learned potential PET-MAD, 5 runs (60 atoms): 55 to 66 s each on 16 vCPUs (AMD EPYC, Intel Xeon).", "rev-vdW-DF2 relaxation of a slab in VASP, with the learned potential PET-MAD choosing the steps, 8 runs (60 atoms): 431 to 1,276 s each on 16 vCPUs (AMD EPYC, Intel Xeon).", "rev-vdW-DF2 single point on a slab in VASP, with Bader's charges by critic2, 6 runs (60 atoms): 460 to 817 s each on 16 vCPUs (AMD EPYC, Intel Xeon).", "RPBE, BEEF-vdW and r²SCAN+rVV10 single points on a slab in VASP, 5 runs (60 atoms): 1,979 to 3,801 s each on 16 vCPUs (AMD EPYC, Intel Xeon).", "rev-vdW-DF2 test for spin in VASP, 5 runs (60 atoms): 5,848 to 7,539 s each on 16 vCPUs (AMD EPYC, Intel Xeon).", "rev-vdW-DF2 relaxation of a molecule, and its single points in four functionals, in VASP, 2 runs (2 to 4 atoms): 132 to 254 s each on 16 vCPUs (AMD EPYC)."]}